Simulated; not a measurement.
{"formula": "Li3YPu2S6", "space_group": "C2/m", "property": "effective masses", "method": {"name": "r²SCAN without spin–orbit coupling or phonons, as the bare bands' conductivity masses, averaged over each edge's carriers at 300 K", "program": "The DFT code and BoltzTraP2 26.3.1"}, "notes": ["A carrier's mass is the harmonic mean over directions.", "The distance to the next band is the least at one k-point, among the states within 0.1 eV of the edge.", "The moments are held in their order, which a real crystal may have lost at 300 K. Another order, even of nearly the same energy, can halve or double a heavy mass.", "Values are capped at 50 mₑ. A heavier mass is only rough, and the interpolation's noise can make it far too light.", "The magnetic cell is 4 times as large as the crystal's primitive cell. That folds the bands, so the next band can be the same one, brought from another wavevector.", "In reality an actinide's 5f bands are much changed by spin–orbit coupling and by correlation, which are left out, so the figures for any edge that is made of them are only a rough guide.", "The remaining notes are on the crystal's structure and ground state.", "A partly filled 5f shell has several states in r²SCAN, and a calculation can end in one that is up to 0.1 eV per atom above the lowest, with another gap and another ranking of the magnetic orders.", "r²SCAN puts the filled 5f levels of plutonium too high and the empty ones too low, so the real gap may be much wider than r²SCAN's.", "With spin–orbit coupling a gap in r²SCAN is usually too narrow, so it needn't be nearer the real one than the gap without.", "r²SCAN can choose the wrong magnetic order, or give one to a crystal that really has none."], "caution": "Some of these results are doubtful; see the notes after them.", "values": {"electron_mass_mₑ": 28, "electron_masses_by_direction_mₑ": {"along b": 12, "at 9° from the normal to the ab plane": "over 50", "at 9° from a": "over 50"}, "electron_density_of_states_mass_mₑ": 18, "effective_density_of_conduction_states_at_300_K_per_cm3": 1.9e+21, "distance_to_the_next_conduction_band_of_its_spin_eV": 0.0, "hole_mass_mₑ": "over 50", "hole_masses_by_direction_mₑ": {"along b": 46, "at 11° from the normal to the ab plane": "over 50", "at 11° from a": "over 50"}, "hole_density_of_states_mass_mₑ": 21, "effective_density_of_valence_states_at_300_K_per_cm3": 2.4e+21, "distance_to_the_next_valence_band_of_its_spin_eV": 0.0}, "structure": {"cell": {"a": 6.905, "b": 11.956, "c": 6.574, "beta": 110.46}, "sites": [["Li", "2a", 0, 0, 0], ["Li", "4g", 0, 0.3379, 0], ["Y", "2d", 0, 0.5, 0.5], ["Pu", "4h", 0, 0.1671, 0.5], ["S", "4i", 0.2556, 0, 0.7508], ["S", "8j", 0.2521, 0.1638, 0.2482]], "relaxed_in": "r²SCAN", "starting_structure": "a calculated one from the Alexandria database"}, "ground_state": {"method": "r²SCAN", "program": "dft", "energy_above_hull_meV_per_atom": 9, "magnetic_order": "antiferromagnetic"}, "notes_on_the_results": {"notes": ["Electrons: 11.7 mₑ along b, 61 at 9° from the normal to the ab plane and 160 at 9° from a, with a harmonic mean of 27.7. Their density-of-states mass, with all bands and valleys, is 17.8 mₑ. At the edge's own wavevector, the next band of its spin lies 0.01 eV higher. Among the states within 0.1 eV of the edge, that vertical distance falls to zero.", "Holes: 45.9 mₑ along b, 150 at 11° from the normal to the ab plane and 3100 at 11° from a, with a harmonic mean of 100. Their density-of-states mass, with all bands and valleys, is 21.0 mₑ. At the edge's own wavevector, the next band of its spin lies 0.01 eV lower. Among the states within 0.1 eV of the edge, that vertical distance falls to zero.", "HSE06 puts a band edge in another valley, so the masses may differ from these.", "The gap of these bands, 0.89 eV, is well under HSE06's, 2.42, so their edges may be other states than the real ones, or have other shapes.", "A check of the slopes at some points suggests that the interpolation makes the electrons about 9% too heavy.", "The remaining notes are on the crystal's structure and ground state.", "The ground state's moments on plutonium are the spins alone, without the orbital moments that spin–orbit coupling brings. The real moments on plutonium, and their order, may be quite different, or they may vanish.", "In its magnetic order, a distortion shifts atoms by up to 0.01 Å, which is averaged out in the structure that is given.", "The ground state's band edges weren't searched for again with spin–orbit coupling, so its gap with that may be too wide."], "on_the_method": {"known_error": "We have no test on magnets or on bands as narrow as its electrons' and holes', whose masses depend strongly on the functional, and whose real carriers often hop as small polarons."}}, "run_times": {"this_property": ["r²SCAN single point with band energies, 8 runs (48 atoms, 48 k-points, spin-polarised): from 8.3 min (bands at 18 k-points) to 36 min (bands at 160 k-points) on 16 vCPUs, summing to 3.1 h.", "BoltzTraP2, band interpolation and Boltzmann transport (48 atoms, 42 bands, 142 irreducible k-points): 8 s on 4 vCPUs (AMD EPYC).", "Together these used 50 vCPU-hours."]}}